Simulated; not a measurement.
{"material": "amorphous Nb₁O₁.₈₂N₀.₄₅ on 4H-SiC", "family": "amorphous insulators on GaN and silicon carbide", "design": {"channel": "4H-SiC", "host": "Nb", "guest": null, "share": 0.4, "nitrogen": 0.2}, "what": "one periodic stack of amorphous Nb₁O₁.₈₂N₀.₄₅ and 4H-SiC(0001), with two interfaces", "formula": "Nb29C120H24N15O62Si120", "method": "Quenched from the melt with the learned potential PET-MAD, and partly relaxed in r²SCAN with the channel's inner planes held. The barriers use this stack's line-up, HSE06 edges for the channel, and dielectric-dependent PBE0 edges for the vibrating glass. The channel is two mirrored halves, whose backs are capped with hydrogen and face each other across a gap.", "check_against_measurements": {"summary": "Barriers for holes were compared with 18 photoemission values from three groups, mostly of simple oxides on GaN. A change of insulator within one group's values was 0.63 eV off, against 1.03 eV for predicting no change, but among the metal oxides alone it was hardly better than predicting no change. Barriers for electrons failed the same check (1.6 eV off, no better than no change), and oxynitrides, the interface's own dipole and the other properties are unchecked.", "properties": {"barrier for holes": {"bar": "missed, with an error in a change of 0.63 eV, where 0.5 was allowed and predicting no change gives 1.03", "least_change_taken_as_resolved": "0.65 eV"}}, "failed": {"barrier for electrons": "an error in a change of 1.63 eV, against a bar of 0.50 and 1.60 for predicting no change"}}, "known_limit": "Against 12 measured cases on GaN and SiC, ten of this method's conduction edges were within about 0.8 eV, as often high as low. MgO's was about 3 eV too low, and that of an oxide of Al and Ti 1.5 eV too high. So a change in the barrier for electrons between insulators was no better than predicting none.", "caveats": ["By our own rule, a cell is partly crystallised if its cations' strongest Bragg peak is over half a perfect crystal's. Glassy ones have 0.15 to 0.4 of it, and some lie between.", "The hybrid's gaps of these glasses can miss those of real films by about 2 eV either way. Silica's is 9.9 eV against a measured 8.9 (Afanas'ev and Stesmans, 2000), and MgO's barriers on GaN are 2.3 eV for holes and 0.1 for electrons, against a measured 1.2 and 2.8 (Supardan and colleagues, 2019)."], "quench_ps": 13.8, "partly_crystallised": false, "strongest_bragg_peak_of_the_cations": 0.28, "barriers_ev": {"electrons": -0.468, "holes": 1.073}, "r2scan_gap_at_one_k_point_ev": 1.691, "largest_force_left_ev_angstrom": 0.626, "structure_from_learned_potential": {"lattice_angstrom": [[9.228, 5.328, 0.0], [-9.228, 5.328, 0.0], [0.0, 0.0, 50.414]], "sites_fractional": [["Si", 0.9995, 0.5013, 0.5428], ["Si", 0.1668, 0.8398, 0.5437], ["Si", 0.9973, 0.0028, 0.5438], ["Si", 0.1679, 0.3433, 0.544], ["Si", 0.3331, 0.6706, 0.5432], ["Si", 0.3334, 0.1727, 0.5429], ["Si", 0.5007, 0.5022, 0.5437], ["Si", 0.6645, 0.8387, 0.5437], ["Si", 0.4967, 0.0027, 0.5438], ["Si", 0.6688, 0.3357, 0.5436], ["Si", 0.842, 0.6727, 0.5451], ["Si", 0.8334, 0.1679, 0.5452], ["C", 0.1655, 0.6706, 0.5315], ["C", 0.3324, 0.0048, 0.5309], ["C", 0.1655, 0.1722, 0.5322], ["C", 0.3358, 0.5047, 0.5309], ["C", 0.4982, 0.8369, 0.5306], ["C", 0.502, 0.3364, 0.5312], ["C", 0.6701, 0.6706, 0.5331], ["C", 0.8325, 0.0033, 0.5311], ["C", 0.6669, 0.1677, 0.5319], ["C", 0.8336, 0.5032, 0.5312], ["C", 0.0016, 0.8388, 0.531], ["C", 0.9984, 0.3341, 0.5312], ["Si", 0.1664, 0.6675, 0.4938], ["Si", 0.3331, 0.0006, 0.4936], ["Si", 0.1661, 0.1676, 0.4941], ["Si", 0.3338, 0.5008, 0.4936], ["Si", 0.4997, 0.834, 0.4936], ["Si", 0.5005, 0.3337, 0.4936], ["Si", 0.6676, 0.6674, 0.4944], ["Si", 0.8331, 0.0008, 0.4938], ["Si", 0.6669, 0.1665, 0.494], ["Si", 0.8333, 0.5007, 0.4938], ["Si", 0.0, 0.8341, 0.4937], ["Si", 0.9994, 0.3329, 0.4938], ["C", 0.1667, 0.5, 0.4813], ["C", 0.3333, 0.8333, 0.4813], ["C", 0.1667, 1.0, 0.4813], ["C", 0.3333, 0.3333, 0.4813], ["C", 0.5, 0.6667, 0.4813], ["C", 0.5, 0.1667, 0.4813], ["C", 0.6667, 0.5, 0.4813], ["C", 0.8333, 0.8333, 0.4813], ["C", 0.6667, 1.0, 0.4813], ["C", 0.8333, 0.3333, 0.4813], ["C", 0.0, 0.6667, 0.4813], ["C", 0.0, 0.1667, 0.4813], ["Si", 0.1667, 0.5, 0.4437], ["Si", 0.3333, 0.8333, 0.4437], ["Si", 0.1667, 1.0, 0.4437], ["Si", 0.3333, 0.3333, 0.4437], ["Si", 0.5, 0.6667, 0.4437], ["Si", 0.5, 0.1667, 0.4437], ["Si", 0.6667, 0.5, 0.4437], ["Si", 0.8333, 0.8333, 0.4437], ["Si", 0.6667, 1.0, 0.4437], ["Si", 0.8333, 0.3333, 0.4437], ["Si", 0.0, 0.6667, 0.4437], ["Si", 0.0, 0.1667, 0.4437], ["C", 0.1667, 0.6667, 0.4312], ["C", 0.3333, 0.0, 0.4312], ["C", 0.1667, 0.1667, 0.4312], ["C", 0.3333, 0.5, 0.4312], ["C", 0.5, 0.8333, 0.4312], ["C", 0.5, 0.3333, 0.4312], ["C", 0.6667, 0.6667, 0.4312], ["C", 0.8333, 0.0, 0.4312], ["C", 0.6667, 0.1667, 0.4312], ["C", 0.8333, 0.5, 0.4312], ["C", 0.0, 0.8333, 0.4312], ["C", 0.0, 0.3333, 0.4312], ["Si", 0.1667, 0.6667, 0.3937], ["Si", 0.3333, 0.0, 0.3937], ["Si", 0.1667, 0.1667, 0.3937], ["Si", 0.3333, 0.5, 0.3937], ["Si", 0.5, 0.8333, 0.3937], ["Si", 0.5, 0.3333, 0.3937], ["Si", 0.6667, 0.6667, 0.3937], ["Si", 0.8333, 0.0, 0.3937], ["Si", 0.6667, 0.1667, 0.3937], ["Si", 0.8333, 0.5, 0.3937], ["Si", 0.0, 0.8333, 0.3937], ["Si", 0.0, 0.3333, 0.3937], ["C", 1.0, 0.5, 0.3814], ["C", 0.1667, 0.8333, 0.3814], ["C", 0.0, 0.0, 0.3814], ["C", 0.1667, 0.3333, 0.3814], ["C", 0.3333, 0.6667, 0.3814], ["C", 0.3333, 0.1667, 0.3814], ["C", 0.5, 0.5, 0.3814], ["C", 0.6667, 0.8333, 0.3814], ["C", 0.5, 1.0, 0.3814], ["C", 0.6667, 0.3333, 0.3814], ["C", 0.8333, 0.6667, 0.3814], ["C", 0.8333, 0.1667, 0.3814], ["Si", 1.0, 0.5, 0.3438], ["Si", 0.1667, 0.8333, 0.3438], ["Si", 0.0, 0.0, 0.3438], ["Si", 0.1667, 0.3333, 0.3438], ["Si", 0.3333, 0.6667, 0.3438], ["Si", 0.3333, 0.1667, 0.3438], ["Si", 0.5, 0.5, 0.3438], ["Si", 0.6667, 0.8333, 0.3438], ["Si", 0.5, 1.0, 0.3438], ["Si", 0.6667, 0.3333, 0.3438], ["Si", 0.8333, 0.6667, 0.3438], ["Si", 0.8333, 0.1667, 0.3438], ["C", 0.1667, 0.6667, 0.3313], ["C", 0.3333, 0.0, 0.3313], ["C", 0.1667, 0.1667, 0.3313], ["C", 0.3333, 0.5, 0.3313], ["C", 0.5, 0.8333, 0.3313], ["C", 0.5, 0.3333, 0.3313], ["C", 0.6667, 0.6667, 0.3313], ["C", 0.8333, 0.0, 0.3313], ["C", 0.6667, 0.1667, 0.3313], ["C", 0.8333, 0.5, 0.3313], ["C", 0.0, 0.8333, 0.3313], ["C", 0.0, 0.3333, 0.3313], ["H", 0.1667, 0.6667, 0.3101], ["H", 0.3333, 0.0, 0.3101], ["H", 0.1667, 0.1667, 0.3101], ["H", 0.3333, 0.5, 0.3101], ["H", 0.5, 0.8333, 0.3101], ["H", 0.5, 0.3333, 0.3101], ["H", 0.6667, 0.6667, 0.3101], ["H", 0.8333, 0.0, 0.3101], ["H", 0.6667, 0.1667, 0.3101], ["H", 0.8333, 0.5, 0.3101], ["H", 0.0, 0.8333, 0.3101], ["H", 0.0, 0.3333, 0.3101], ["Si", 0.009, 0.5056, 0.9989], ["Si", 0.1715, 0.836, 0.0001], ["Si", 0.9958, 0.0018, 0.9988], ["Si", 0.1667, 0.3335, 0.0017], ["Si", 0.3352, 0.6692, 0.0039], ["Si", 0.3336, 0.1722, 0.9972], ["Si", 0.4952, 0.502, 0.9992], ["Si", 0.6651, 0.8295, 0.0022], ["Si", 0.5035, 0.0064, 0.9997], ["Si", 0.6689, 0.3354, 0.001], ["Si", 0.8339, 0.6693, 0.9994], ["Si", 0.8342, 0.1665, 0.9995], ["C", 0.168, 0.6701, 0.0138], ["C", 0.3351, 0.0053, 0.0115], ["C", 0.1658, 0.1649, 0.0119], ["C", 0.3322, 0.5003, 0.014], ["C", 0.5027, 0.8387, 0.0134], ["C", 0.4995, 0.3363, 0.0117], ["C", 0.6661, 0.6633, 0.013], ["C", 0.8317, 0.9997, 0.0128], ["C", 0.67, 0.1689, 0.0128], ["C", 0.8388, 0.5039, 0.0111], ["C", 0.0021, 0.8363, 0.0111], ["C", 0.9994, 0.3349, 0.012], ["Si", 0.1662, 0.667, 0.0505], ["Si", 0.3337, 0.0016, 0.0494], ["Si", 0.1668, 0.1657, 0.0495], ["Si", 0.3333, 0.4995, 0.0507], ["Si", 0.5009, 0.8352, 0.0505], ["Si", 0.4992, 0.3336, 0.0494], ["Si", 0.6665, 0.6653, 0.0501], ["Si", 0.8333, 0.0003, 0.05], ["Si", 0.6673, 0.1667, 0.05], ["Si", 0.8346, 0.5009, 0.0494], ["Si", 0.0005, 0.8342, 0.0493], ["Si", 0.9994, 0.3337, 0.0497], ["C", 0.1667, 0.5, 0.0623], ["C", 0.3333, 0.8333, 0.0623], ["C", 0.1667, 1.0, 0.0623], ["C", 0.3333, 0.3333, 0.0623], ["C", 0.5, 0.6667, 0.0623], ["C", 0.5, 0.1667, 0.0623], ["C", 0.6667, 0.5, 0.0623], ["C", 0.8333, 0.8333, 0.0623], ["C", 0.6667, 1.0, 0.0623], ["C", 0.8333, 0.3333, 0.0623], ["C", 0.0, 0.6667, 0.0623], ["C", 0.0, 0.1667, 0.0623], ["Si", 0.1667, 0.5, 0.0999], ["Si", 0.3333, 0.8333, 0.0999], ["Si", 0.1667, 1.0, 0.0999], ["Si", 0.3333, 0.3333, 0.0999], ["Si", 0.5, 0.6667, 0.0999], ["Si", 0.5, 0.1667, 0.0999], ["Si", 0.6667, 0.5, 0.0999], ["Si", 0.8333, 0.8333, 0.0999], ["Si", 0.6667, 1.0, 0.0999], ["Si", 0.8333, 0.3333, 0.0999], ["Si", 0.0, 0.6667, 0.0999], ["Si", 0.0, 0.1667, 0.0999], ["C", 0.1667, 0.6667, 0.1124], ["C", 0.3333, 0.0, 0.1124], ["C", 0.1667, 0.1667, 0.1124], ["C", 0.3333, 0.5, 0.1124], ["C", 0.5, 0.8333, 0.1124], ["C", 0.5, 0.3333, 0.1124], ["C", 0.6667, 0.6667, 0.1124], ["C", 0.8333, 0.0, 0.1124], ["C", 0.6667, 0.1667, 0.1124], ["C", 0.8333, 0.5, 0.1124], ["C", 0.0, 0.8333, 0.1124], ["C", 0.0, 0.3333, 0.1124], ["Si", 0.1667, 0.6667, 0.1498], ["Si", 0.3333, 0.0, 0.1498], ["Si", 0.1667, 0.1667, 0.1498], ["Si", 0.3333, 0.5, 0.1498], ["Si", 0.5, 0.8333, 0.1498], ["Si", 0.5, 0.3333, 0.1498], ["Si", 0.6667, 0.6667, 0.1498], ["Si", 0.8333, 0.0, 0.1498], ["Si", 0.6667, 0.1667, 0.1498], ["Si", 0.8333, 0.5, 0.1498], ["Si", 0.0, 0.8333, 0.1498], ["Si", 0.0, 0.3333, 0.1498], ["C", 1.0, 0.5, 0.1622], ["C", 0.1667, 0.8333, 0.1622], ["C", 0.0, 0.0, 0.1622], ["C", 0.1667, 0.3333, 0.1622], ["C", 0.3333, 0.6667, 0.1622], ["C", 0.3333, 0.1667, 0.1622], ["C", 0.5, 0.5, 0.1622], ["C", 0.6667, 0.8333, 0.1622], ["C", 0.5, 1.0, 0.1622], ["C", 0.6667, 0.3333, 0.1622], ["C", 0.8333, 0.6667, 0.1622], ["C", 0.8333, 0.1667, 0.1622], ["Si", 1.0, 0.5, 0.1998], ["Si", 0.1667, 0.8333, 0.1998], ["Si", 0.0, 0.0, 0.1998], ["Si", 0.1667, 0.3333, 0.1998], ["Si", 0.3333, 0.6667, 0.1998], ["Si", 0.3333, 0.1667, 0.1998], ["Si", 0.5, 0.5, 0.1998], ["Si", 0.6667, 0.8333, 0.1998], ["Si", 0.5, 1.0, 0.1998], ["Si", 0.6667, 0.3333, 0.1998], ["Si", 0.8333, 0.6667, 0.1998], ["Si", 0.8333, 0.1667, 0.1998], ["C", 0.1667, 0.6667, 0.2123], ["C", 0.3333, 0.0, 0.2123], ["C", 0.1667, 0.1667, 0.2123], ["C", 0.3333, 0.5, 0.2123], ["C", 0.5, 0.8333, 0.2123], ["C", 0.5, 0.3333, 0.2123], ["C", 0.6667, 0.6667, 0.2123], ["C", 0.8333, 0.0, 0.2123], ["C", 0.6667, 0.1667, 0.2123], ["C", 0.8333, 0.5, 0.2123], ["C", 0.0, 0.8333, 0.2123], ["C", 0.0, 0.3333, 0.2123], ["H", 0.1667, 0.6667, 0.2335], ["H", 0.3333, 0.0, 0.2335], ["H", 0.1667, 0.1667, 0.2335], ["H", 0.3333, 0.5, 0.2335], ["H", 0.5, 0.8333, 0.2335], ["H", 0.5, 0.3333, 0.2335], ["H", 0.6667, 0.6667, 0.2335], ["H", 0.8333, 0.0, 0.2335], ["H", 0.6667, 0.1667, 0.2335], ["H", 0.8333, 0.5, 0.2335], ["H", 0.0, 0.8333, 0.2335], ["H", 0.0, 0.3333, 0.2335], ["O", 0.9293, 0.9256, 0.9187], ["Nb", 0.1991, 0.6875, 0.9449], ["O", 0.7622, 0.4777, 0.8733], ["Nb", 0.5671, 0.9539, 0.9081], ["N", 0.0048, 0.7213, 0.6535], ["O", 0.4714, 0.5112, 0.9672], ["O", 0.3799, 0.3642, 0.8278], ["Nb", 0.3358, 0.025, 0.5999], ["N", 0.7494, 0.9748, 0.8119], ["O", 0.3921, 0.922, 0.6263], ["Nb", 0.0055, 0.7209, 0.6086], ["N", 0.0676, 0.2313, 0.9187], ["O", 0.7685, 0.7252, 0.8403], ["N", 0.8111, 0.2467, 0.8568], ["N", 0.8096, 0.1107, 0.6797], ["O", 0.8367, 0.169, 0.5784], ["O", 0.1174, 0.9175, 0.7458], ["Nb", 0.3235, 0.318, 0.8626], ["N", 0.6565, 0.858, 0.5774], ["Nb", 0.8371, 0.3625, 0.6007], ["Nb", 0.4906, 0.8381, 0.5986], ["Nb", 0.2528, 0.338, 0.9357], ["O", 0.8798, 0.6836, 0.5768], ["N", 0.6506, 0.9015, 0.6259], ["O", 0.6842, 0.3367, 0.5763], ["Nb", 0.7163, 0.038, 0.8441], ["N", 0.4029, 0.7926, 0.9253], ["O", 0.842, 0.1594, 0.9668], ["Nb", 0.8875, 0.2418, 0.6525], ["O", 0.84, 0.7719, 0.772], ["Nb", 0.5088, 0.1898, 0.9467], ["Nb", 0.6052, 0.4777, 0.8971], ["O", 0.0043, 0.9948, 0.6722], ["O", 0.7414, 0.2321, 0.6305], ["O", 0.8228, 0.6319, 0.9117], ["Nb", 0.9002, 0.0846, 0.9368], ["Nb", 0.2346, 0.8685, 0.6542], ["O", 0.5847, 0.6546, 0.8039], ["O", 0.3731, 0.3445, 0.9061], ["O", 0.2884, 0.0141, 0.6743], ["O", 0.6688, 0.4221, 0.8218], ["N", 0.4739, 0.996, 0.5782], ["O", 0.6874, 0.8929, 0.9282], ["O", 0.9287, 0.6565, 0.7138], ["O", 0.6857, 0.759, 0.6711], ["O", 0.1763, 0.3733, 0.576], ["Nb", 0.8362, 0.9833, 0.602], ["O", 0.1685, 0.8586, 0.5765], ["N", 0.9028, 0.0607, 0.8642], ["O", 0.8492, 0.5212, 0.6174], ["O", 0.1683, 0.3242, 0.9698], ["O", 0.2087, 0.721, 0.6816], ["Nb", 0.7997, 0.8312, 0.806], ["O", 0.4103, 0.6577, 0.6236], ["O", 0.0213, 0.393, 0.6199], ["N", 0.0007, 0.9454, 0.8194], ["O", 0.9793, 0.9995, 0.5763], ["O", 0.9329, 0.1211, 0.6284], ["O", 0.5725, 0.1001, 0.8326], ["O", 0.8623, 0.9123, 0.722], ["Nb", 0.4936, 0.6897, 0.9438], ["O", 0.4946, 0.0757, 0.9141], ["Nb", 0.0121, 0.9487, 0.8547], ["O", 0.0301, 0.7733, 0.8659], ["O", 0.511, 0.0293, 0.9674], ["O", 0.0124, 0.4696, 0.8833], ["O", 0.0483, 0.5309, 0.9666], ["Nb", 0.0071, 0.6157, 0.682], ["O", 0.3431, 0.6789, 0.9718], ["O", 0.9497, 0.4203, 0.6733], ["O", 0.7953, 0.1393, 0.9102], ["O", 0.1973, 0.1038, 0.8632], ["O", 0.9966, 0.491, 0.5753], ["Nb", 0.9609, 0.246, 0.8802], ["O", 0.3373, 0.1794, 0.5759], ["N", 0.5086, 0.5209, 0.8676], ["O", 0.1874, 0.8232, 0.9672], ["O", 0.1591, 0.3384, 0.8666], ["O", 0.5027, 0.2691, 0.8698], ["O", 0.5793, 0.9162, 0.8721], ["O", 0.4931, 0.4839, 0.5761], ["Nb", 0.9597, 0.6077, 0.8866], ["O", 0.9702, 0.0015, 0.9667], ["N", 0.3332, 0.6697, 0.5772], ["O", 0.0906, 0.692, 0.9171], ["Nb", 0.9397, 0.8053, 0.7387], ["O", 0.2829, 0.5239, 0.9308], ["O", 0.6502, 0.7998, 0.9702], ["Nb", 0.6394, 0.7233, 0.6356], ["Nb", 0.216, 0.5168, 0.6038], ["O", 0.6657, 0.3226, 0.969], ["O", 0.5729, 0.5149, 0.6287], ["Nb", 0.4317, 0.3683, 0.6078], ["O", 0.425, 0.1985, 0.6215], ["O", 0.143, 0.6671, 0.6143], ["O", 0.8336, 0.6826, 0.9667], ["O", 0.1528, 0.9264, 0.6215], ["O", 0.6029, 0.3475, 0.9223], ["O", 0.8279, 0.8055, 0.6189], ["N", 0.5928, 0.6252, 0.9207], ["Nb", 0.6483, 0.2835, 0.8475], ["Nb", 0.8403, 0.9499, 0.6856], ["N", 0.3464, 0.1906, 0.9622], ["Nb", 0.7934, 0.7561, 0.9352], ["Nb", 0.5855, 0.5423, 0.8309], ["O", 0.279, 0.3801, 0.6208]]}, "structure_after_r2scan": {"lattice_angstrom": [[9.228, 5.328, 0.0], [-9.228, 5.328, 0.0], [0.0, 0.0, 50.414]], "sites_fractional": [["Si", 0.9991, 0.5012, 0.5431], ["Si", 0.166, 0.8349, 0.543], ["Si", 0.9952, 0.9992, 0.5441], ["Si", 0.1659, 0.3388, 0.5429], ["Si", 0.3331, 0.666, 0.5434], ["Si", 0.332, 0.167, 0.543], ["Si", 0.4985, 0.4968, 0.5438], ["Si", 0.6658, 0.8369, 0.5438], ["Si", 0.4958, 0.9982, 0.5438], ["Si", 0.667, 0.3327, 0.5435], ["Si", 0.8404, 0.6689, 0.545], ["Si", 0.8328, 0.1692, 0.5433], ["C", 0.1661, 0.6674, 0.5313], ["C", 0.3319, 0.001, 0.5308], ["C", 0.1644, 0.1681, 0.5323], ["C", 0.3349, 0.5008, 0.5306], ["C", 0.4984, 0.8334, 0.5309], ["C", 0.5002, 0.3324, 0.5311], ["C", 0.6686, 0.6673, 0.5332], ["C", 0.8324, 0.0023, 0.531], ["C", 0.6642, 0.1651, 0.5314], ["C", 0.8325, 0.5004, 0.5312], ["C", 0.0004, 0.8359, 0.531], ["C", 0.9987, 0.3349, 0.5306], ["Si", 0.1665, 0.6667, 0.4937], ["Si", 0.3332, 0.0001, 0.4935], ["Si", 0.1659, 0.1666, 0.494], ["Si", 0.3338, 0.5003, 0.4935], ["Si", 0.4996, 0.8333, 0.4937], ["Si", 0.5003, 0.333, 0.4937], ["Si", 0.6672, 0.6667, 0.4945], ["Si", 0.8331, 0.0005, 0.4937], ["Si", 0.6659, 0.1659, 0.4938], ["Si", 0.8331, 0.5001, 0.4938], ["Si", 0.9998, 0.8337, 0.4938], ["Si", 0.9996, 0.3335, 0.4935], ["C", 0.1667, 0.5, 0.4813], ["C", 0.3333, 0.8333, 0.4813], ["C", 0.1667, 1.0, 0.4813], ["C", 0.3333, 0.3333, 0.4813], ["C", 0.5, 0.6667, 0.4813], ["C", 0.5, 0.1667, 0.4813], ["C", 0.6667, 0.5, 0.4813], ["C", 0.8333, 0.8333, 0.4813], ["C", 0.6667, 1.0, 0.4813], ["C", 0.8333, 0.3333, 0.4813], ["C", 0.0, 0.6667, 0.4813], ["C", 0.0, 0.1667, 0.4813], ["Si", 0.1667, 0.5, 0.4437], ["Si", 0.3333, 0.8333, 0.4437], ["Si", 0.1667, 1.0, 0.4437], ["Si", 0.3333, 0.3333, 0.4437], ["Si", 0.5, 0.6667, 0.4437], ["Si", 0.5, 0.1667, 0.4437], ["Si", 0.6667, 0.5, 0.4437], ["Si", 0.8333, 0.8333, 0.4437], ["Si", 0.6667, 1.0, 0.4437], ["Si", 0.8333, 0.3333, 0.4437], ["Si", 0.0, 0.6667, 0.4437], ["Si", 0.0, 0.1667, 0.4437], ["C", 0.1667, 0.6667, 0.4312], ["C", 0.3333, 0.0, 0.4312], ["C", 0.1667, 0.1667, 0.4312], ["C", 0.3333, 0.5, 0.4312], ["C", 0.5, 0.8333, 0.4312], ["C", 0.5, 0.3333, 0.4312], ["C", 0.6667, 0.6667, 0.4312], ["C", 0.8333, 0.0, 0.4312], ["C", 0.6667, 0.1667, 0.4312], ["C", 0.8333, 0.5, 0.4312], ["C", 0.0, 0.8333, 0.4312], ["C", 0.0, 0.3333, 0.4312], ["Si", 0.1667, 0.6667, 0.3937], ["Si", 0.3333, 0.0, 0.3937], ["Si", 0.1667, 0.1667, 0.3937], ["Si", 0.3333, 0.5, 0.3937], ["Si", 0.5, 0.8333, 0.3937], ["Si", 0.5, 0.3333, 0.3937], ["Si", 0.6667, 0.6667, 0.3937], ["Si", 0.8333, 0.0, 0.3937], ["Si", 0.6667, 0.1667, 0.3937], ["Si", 0.8333, 0.5, 0.3937], ["Si", 0.0, 0.8333, 0.3937], ["Si", 0.0, 0.3333, 0.3937], ["C", 1.0, 0.5, 0.3814], ["C", 0.1667, 0.8333, 0.3814], ["C", 0.0, 0.0, 0.3814], ["C", 0.1667, 0.3333, 0.3814], ["C", 0.3333, 0.6667, 0.3814], ["C", 0.3333, 0.1667, 0.3814], ["C", 0.5, 0.5, 0.3814], ["C", 0.6667, 0.8333, 0.3814], ["C", 0.5, 1.0, 0.3814], ["C", 0.6667, 0.3333, 0.3814], ["C", 0.8333, 0.6667, 0.3814], ["C", 0.8333, 0.1667, 0.3814], ["Si", 1.0, 0.5, 0.3438], ["Si", 0.1667, 0.8333, 0.3438], ["Si", 0.0, 0.0, 0.3438], ["Si", 0.1667, 0.3333, 0.3438], ["Si", 0.3333, 0.6667, 0.3438], ["Si", 0.3333, 0.1667, 0.3438], ["Si", 0.5, 0.5, 0.3438], ["Si", 0.6667, 0.8333, 0.3438], ["Si", 0.5, 1.0, 0.3438], ["Si", 0.6667, 0.3333, 0.3438], ["Si", 0.8333, 0.6667, 0.3438], ["Si", 0.8333, 0.1667, 0.3438], ["C", 0.1667, 0.6667, 0.3313], ["C", 0.3333, 0.0, 0.3313], ["C", 0.1667, 0.1667, 0.3313], ["C", 0.3333, 0.5, 0.3313], ["C", 0.5, 0.8333, 0.3313], ["C", 0.5, 0.3333, 0.3313], ["C", 0.6667, 0.6667, 0.3313], ["C", 0.8333, 0.0, 0.3313], ["C", 0.6667, 0.1667, 0.3313], ["C", 0.8333, 0.5, 0.3313], ["C", 0.0, 0.8333, 0.3313], ["C", 0.0, 0.3333, 0.3313], ["H", 0.1667, 0.6667, 0.3101], ["H", 0.3333, 0.0, 0.3101], ["H", 0.1667, 0.1667, 0.3101], ["H", 0.3333, 0.5, 0.3101], ["H", 0.5, 0.8333, 0.3101], ["H", 0.5, 0.3333, 0.3101], ["H", 0.6667, 0.6667, 0.3101], ["H", 0.8333, 0.0, 0.3101], ["H", 0.6667, 0.1667, 0.3101], ["H", 0.8333, 0.5, 0.3101], ["H", 0.0, 0.8333, 0.3101], ["H", 0.0, 0.3333, 0.3101], ["Si", 0.0075, 0.5018, 0.9988], ["Si", 0.1706, 0.833, 0.9998], ["Si", 0.9976, 0.9993, 0.9998], ["Si", 0.1676, 0.3311, 0.0014], ["Si", 0.334, 0.6638, 0.0029], ["Si", 0.3342, 0.1694, 0.9974], ["Si", 0.4974, 0.4992, 0.0001], ["Si", 0.6626, 0.827, 0.0016], ["Si", 0.5024, 0.0023, 0.0001], ["Si", 0.6678, 0.3313, 0.0007], ["Si", 0.8329, 0.6665, 0.9991], ["Si", 0.8336, 0.1619, 0.9989], ["C", 0.1679, 0.6672, 0.0132], ["C", 0.3341, 0.0021, 0.0113], ["C", 0.1672, 0.1636, 0.0122], ["C", 0.3326, 0.4977, 0.014], ["C", 0.4996, 0.8345, 0.0131], ["C", 0.5002, 0.3331, 0.0119], ["C", 0.6671, 0.6629, 0.0129], ["C", 0.8308, 0.9962, 0.0126], ["C", 0.6699, 0.1658, 0.0126], ["C", 0.8372, 0.5008, 0.0107], ["C", 0.0017, 0.8326, 0.0111], ["C", 0.9994, 0.3319, 0.0115], ["Si", 0.1664, 0.6666, 0.0503], ["Si", 0.3332, 0.0008, 0.0494], ["Si", 0.1673, 0.1657, 0.0497], ["Si", 0.3332, 0.4992, 0.0507], ["Si", 0.5001, 0.8342, 0.0503], ["Si", 0.4993, 0.3329, 0.0495], ["Si", 0.6669, 0.6655, 0.0501], ["Si", 0.8328, 0.9995, 0.0499], ["Si", 0.6675, 0.1661, 0.0499], ["Si", 0.8342, 0.5003, 0.0493], ["Si", 0.0004, 0.8332, 0.0494], ["Si", 0.9993, 0.3331, 0.0495], ["C", 0.1667, 0.5, 0.0623], ["C", 0.3333, 0.8333, 0.0623], ["C", 0.1667, 1.0, 0.0623], ["C", 0.3333, 0.3333, 0.0623], ["C", 0.5, 0.6667, 0.0623], ["C", 0.5, 0.1667, 0.0623], ["C", 0.6667, 0.5, 0.0623], ["C", 0.8333, 0.8333, 0.0623], ["C", 0.6667, 1.0, 0.0623], ["C", 0.8333, 0.3333, 0.0623], ["C", 0.0, 0.6667, 0.0623], ["C", 0.0, 0.1667, 0.0623], ["Si", 0.1667, 0.5, 0.0999], ["Si", 0.3333, 0.8333, 0.0999], ["Si", 0.1667, 1.0, 0.0999], ["Si", 0.3333, 0.3333, 0.0999], ["Si", 0.5, 0.6667, 0.0999], ["Si", 0.5, 0.1667, 0.0999], ["Si", 0.6667, 0.5, 0.0999], ["Si", 0.8333, 0.8333, 0.0999], ["Si", 0.6667, 1.0, 0.0999], ["Si", 0.8333, 0.3333, 0.0999], ["Si", 0.0, 0.6667, 0.0999], ["Si", 0.0, 0.1667, 0.0999], ["C", 0.1667, 0.6667, 0.1124], ["C", 0.3333, 0.0, 0.1124], ["C", 0.1667, 0.1667, 0.1124], ["C", 0.3333, 0.5, 0.1124], ["C", 0.5, 0.8333, 0.1124], ["C", 0.5, 0.3333, 0.1124], ["C", 0.6667, 0.6667, 0.1124], ["C", 0.8333, 0.0, 0.1124], ["C", 0.6667, 0.1667, 0.1124], ["C", 0.8333, 0.5, 0.1124], ["C", 0.0, 0.8333, 0.1124], ["C", 0.0, 0.3333, 0.1124], ["Si", 0.1667, 0.6667, 0.1498], ["Si", 0.3333, 0.0, 0.1498], ["Si", 0.1667, 0.1667, 0.1498], ["Si", 0.3333, 0.5, 0.1498], ["Si", 0.5, 0.8333, 0.1498], ["Si", 0.5, 0.3333, 0.1498], ["Si", 0.6667, 0.6667, 0.1498], ["Si", 0.8333, 0.0, 0.1498], ["Si", 0.6667, 0.1667, 0.1498], ["Si", 0.8333, 0.5, 0.1498], ["Si", 0.0, 0.8333, 0.1498], ["Si", 0.0, 0.3333, 0.1498], ["C", 1.0, 0.5, 0.1622], ["C", 0.1667, 0.8333, 0.1622], ["C", 0.0, 0.0, 0.1622], ["C", 0.1667, 0.3333, 0.1622], ["C", 0.3333, 0.6667, 0.1622], ["C", 0.3333, 0.1667, 0.1622], ["C", 0.5, 0.5, 0.1622], ["C", 0.6667, 0.8333, 0.1622], ["C", 0.5, 1.0, 0.1622], ["C", 0.6667, 0.3333, 0.1622], ["C", 0.8333, 0.6667, 0.1622], ["C", 0.8333, 0.1667, 0.1622], ["Si", 1.0, 0.5, 0.1998], ["Si", 0.1667, 0.8333, 0.1998], ["Si", 0.0, 0.0, 0.1998], ["Si", 0.1667, 0.3333, 0.1998], ["Si", 0.3333, 0.6667, 0.1998], ["Si", 0.3333, 0.1667, 0.1998], ["Si", 0.5, 0.5, 0.1998], ["Si", 0.6667, 0.8333, 0.1998], ["Si", 0.5, 1.0, 0.1998], ["Si", 0.6667, 0.3333, 0.1998], ["Si", 0.8333, 0.6667, 0.1998], ["Si", 0.8333, 0.1667, 0.1998], ["C", 0.1667, 0.6667, 0.2123], ["C", 0.3333, 0.0, 0.2123], ["C", 0.1667, 0.1667, 0.2123], ["C", 0.3333, 0.5, 0.2123], ["C", 0.5, 0.8333, 0.2123], ["C", 0.5, 0.3333, 0.2123], ["C", 0.6667, 0.6667, 0.2123], ["C", 0.8333, 0.0, 0.2123], ["C", 0.6667, 0.1667, 0.2123], ["C", 0.8333, 0.5, 0.2123], ["C", 0.0, 0.8333, 0.2123], ["C", 0.0, 0.3333, 0.2123], ["H", 0.1667, 0.6667, 0.2335], ["H", 0.3333, 0.0, 0.2335], ["H", 0.1667, 0.1667, 0.2335], ["H", 0.3333, 0.5, 0.2335], ["H", 0.5, 0.8333, 0.2335], ["H", 0.5, 0.3333, 0.2335], ["H", 0.6667, 0.6667, 0.2335], ["H", 0.8333, 0.0, 0.2335], ["H", 0.6667, 0.1667, 0.2335], ["H", 0.8333, 0.5, 0.2335], ["H", 0.0, 0.8333, 0.2335], ["H", 0.0, 0.3333, 0.2335], ["O", 0.9304, 0.9044, 0.9205], ["Nb", 0.196, 0.6825, 0.9454], ["O", 0.7616, 0.4309, 0.8726], ["Nb", 0.5667, 0.9247, 0.9071], ["N", 0.9995, 0.6885, 0.6533], ["O", 0.4793, 0.5039, 0.9681], ["O", 0.3396, 0.2788, 0.8283], ["Nb", 0.3282, 0.0032, 0.6003], ["N", 0.7454, 0.9335, 0.809], ["O", 0.3879, 0.9012, 0.6258], ["Nb", 0.0015, 0.6837, 0.6067], ["N", 0.066, 0.2017, 0.9209], ["O", 0.7838, 0.7433, 0.8454], ["N", 0.8078, 0.2017, 0.8565], ["N", 0.7974, 0.0807, 0.6791], ["O", 0.8354, 0.187, 0.5758], ["O", 0.0973, 0.8923, 0.7441], ["Nb", 0.3011, 0.2366, 0.8671], ["N", 0.6623, 0.8537, 0.5777], ["Nb", 0.8285, 0.332, 0.5995], ["Nb", 0.4923, 0.8257, 0.5984], ["Nb", 0.2569, 0.3051, 0.9372], ["O", 0.8752, 0.6784, 0.5768], ["N", 0.6466, 0.8768, 0.6269], ["O", 0.6784, 0.3307, 0.5763], ["Nb", 0.7193, 0.9918, 0.843], ["N", 0.3996, 0.7638, 0.9248], ["O", 0.8389, 0.1477, 0.9663], ["Nb", 0.8776, 0.2095, 0.652], ["O", 0.8282, 0.7192, 0.7728], ["Nb", 0.5109, 0.1767, 0.9461], ["Nb", 0.6062, 0.4486, 0.8958], ["O", 0.9571, 0.93, 0.6726], ["O", 0.7344, 0.2078, 0.629], ["O", 0.8305, 0.6091, 0.9075], ["Nb", 0.9003, 0.0604, 0.9383], ["Nb", 0.2262, 0.8315, 0.6539], ["O", 0.5863, 0.6075, 0.8079], ["O", 0.3714, 0.2928, 0.9056], ["O", 0.2733, 0.9786, 0.6732], ["O", 0.6532, 0.3696, 0.8204], ["N", 0.4725, 0.9819, 0.5782], ["O", 0.6766, 0.8448, 0.925], ["O", 0.9197, 0.629, 0.713], ["O", 0.6413, 0.7229, 0.674], ["O", 0.1679, 0.3641, 0.5749], ["Nb", 0.8324, 0.9338, 0.6055], ["O", 0.1694, 0.8419, 0.5757], ["N", 0.9093, 0.0274, 0.8625], ["O", 0.8478, 0.5007, 0.6169], ["O", 0.1751, 0.323, 0.9696], ["O", 0.2015, 0.6889, 0.6819], ["Nb", 0.7929, 0.7878, 0.8066], ["O", 0.4065, 0.6342, 0.6245], ["O", 0.0144, 0.3678, 0.6179], ["N", 0.0042, 0.9041, 0.8164], ["O", 0.9724, 0.9885, 0.5765], ["O", 0.9292, 0.0933, 0.6281], ["O", 0.5807, 0.0575, 0.8296], ["O", 0.8295, 0.8681, 0.724], ["Nb", 0.4932, 0.665, 0.9432], ["O", 0.5006, 0.0498, 0.9152], ["Nb", 0.9879, 0.8803, 0.8513], ["O", 0.0295, 0.7141, 0.8603], ["O", 0.5066, 0.0204, 0.9676], ["O", 0.019, 0.4302, 0.88], ["O", 0.0445, 0.5264, 0.9664], ["Nb", 0.9998, 0.5832, 0.682], ["O", 0.3344, 0.6581, 0.9703], ["O", 0.9479, 0.3897, 0.6718], ["O", 0.7928, 0.1003, 0.9095], ["O", 0.1788, 0.0396, 0.8673], ["O", 0.9969, 0.5011, 0.576], ["Nb", 0.9523, 0.2012, 0.8799], ["O", 0.3344, 0.1634, 0.5759], ["N", 0.5098, 0.4648, 0.8647], ["O", 0.1844, 0.8222, 0.9664], ["O", 0.1609, 0.2875, 0.8693], ["O", 0.4918, 0.2031, 0.8673], ["O", 0.577, 0.8825, 0.8712], ["O", 0.4852, 0.4708, 0.576], ["Nb", 0.9613, 0.562, 0.8836], ["O", 0.9838, 0.0028, 0.9677], ["N", 0.3379, 0.6596, 0.5776], ["O", 0.0892, 0.6541, 0.9155], ["Nb", 0.9206, 0.7677, 0.7388], ["O", 0.3084, 0.4907, 0.9284], ["O", 0.6382, 0.7987, 0.9698], ["Nb", 0.6088, 0.6883, 0.6381], ["Nb", 0.212, 0.4971, 0.6037], ["O", 0.6605, 0.3142, 0.9686], ["O", 0.5676, 0.4908, 0.6287], ["Nb", 0.4296, 0.3478, 0.607], ["O", 0.4165, 0.1764, 0.6215], ["O", 0.1505, 0.6439, 0.6156], ["O", 0.8304, 0.6738, 0.9661], ["O", 0.144, 0.893, 0.621], ["O", 0.6162, 0.319, 0.9198], ["O", 0.8086, 0.7639, 0.6221], ["N", 0.5931, 0.5871, 0.9203], ["Nb", 0.6441, 0.233, 0.8463], ["Nb", 0.8051, 0.9074, 0.6881], ["N", 0.3479, 0.1844, 0.9616], ["Nb", 0.7955, 0.7211, 0.9315], ["Nb", 0.5257, 0.4428, 0.8277], ["O", 0.2747, 0.3583, 0.6191]]}, "definitions": "The barrier for holes is the channel's valence edge less the insulator's, and that for electrons is the insulator's conduction edge less the channel's. By our own rule, the glass's valence edge passes over one filled level for every 20 anions, which in oxides usually puts it 0.2 to 0.7 eV under the highest, and with nitrogen can put it further. Its conduction edge passes over up to as many empty levels that are spread over fewer than ten atoms.", "run_times": ["r²SCAN and HSE06 on the channel's crystal (8 atoms): 8 s on 16 vCPUs (Intel Xeon).", "melt, quench and vibrations of the glass with PET-MAD, 6 runs (101 atoms): 862 to 1,415 s each on 4 vCPUs (AMD EPYC, Intel Xeon).", "r²SCAN relaxation of the glass in the DFT code, 6 runs (101 atoms): 266 to 658 s each on 16 vCPUs (AMD EPYC).", "levels of the glass in the DFT code, once with HSE06 and twice with dielectric-dependent PBE0, 6 runs (101 atoms): 251 to 495 s each on 16 vCPUs (AMD EPYC, Intel Xeon).", "melt and quench of the insulator on the channel with PET-MAD, 10 runs (274 atoms): 786 to 1,863 s each on 16 vCPUs (AMD EPYC, Intel Xeon).", "r²SCAN relaxation of the stack in the DFT code, 10 runs (370 atoms): 234 to 941 s each on 16 vCPUs (AMD EPYC, Intel Xeon)."]}